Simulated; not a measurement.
{"formula": "K3Er2YS6", "space_group": "C2/m", "property": "Bader charges", "method": {"name": "r²SCAN+rVV10, with Bader's analysis of the density", "program": "our DFT code", "known_error": "In our tests on ten compounds of lanthanides with 4f in the core, our DFT code's charge on the lanthanide was 0.03 to 0.08 e higher than VASP's, and no other element's differed by more."}, "notes": ["A Bader charge is not an oxidation state: in a salt it's usually smaller, and in an alloy it also counts how the atoms share the space.", "Our own script averages the atoms' charges, and gives any maximum of the density on a bond between two like atoms of a non-metal or metalloid to those atoms.", "The remaining notes are on the crystal's structure and ground state.", "Er is calculated as trivalent, with its 4f electrons held in the core, so their moment and levels are left out. Its PAW file is pslibrary's, regenerated with an added f projector that was set by agreement with VASP.", "The gap in r²SCAN+rVV10 is usually too narrow, but the 4f levels that are left out, above all Pr's and Tb's, can really lie inside a wide gap, and make the real one narrower still."], "structure": {"cell": {"a": 6.916, "b": 11.981, "c": 7.62, "beta": 107.62}, "sites": [["K", "2a", 0, 0, 0], ["K", "4g", 0, 0.3338, 0], ["Er", "4h", 0, 0.1667, 0.5], ["Y", "2d", 0, 0.5, 0.5], ["S", "4i", 0.2316, 0, 0.7029], ["S", "8j", 0.2357, 0.332, 0.7031]], "relaxed_in": "r²SCAN+rVV10", "starting_structure": "a calculated one from the Alexandria database"}, "values": {"mean_charges_e": {"K": 0.8, "Er": 1.98, "Y": 2.04, "S": -1.4}, "mean_basin_volumes_Å3": {"K": 20.5, "Er": 14.9, "Y": 14.4, "S": 32.5}}, "ground_state": {"method": "r²SCAN+rVV10", "program": "our DFT code", "energy_above_hull_meV_per_atom": 0, "magnetic_order_without_4f_moments": "none"}, "run_times": {"this_property": ["Our DFT code, r²SCAN+rVV10 single point with Bader charges (12 atoms, 180 k-points): 51 s on 16 vCPUs (Intel Xeon)."]}}